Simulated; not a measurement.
{"formula": "Ba2Mn2OSe2F2", "space_group": "I4/mmm", "property": "magnetocrystalline anisotropy and orbital moments", "method": {"name": "r²SCAN with spin–orbit coupling, in the projected form, by second variation, without the spins' canting", "program": "dft", "known_error": "On insulators with first-row d³ or high-spin d⁵ ions in our tests, it missed the measured anisotropy by up to 0.35 meV per magnetic atom. On eight of those in the DFT code, second variation missed by up to 0.13 meV, which was half of that crystal's measured value, and gave the wrong sign for one with a tiny anisotropy. r²SCAN has no unique form for spins that can tilt. On 60 random magnets with small cells, in the DFT code but with older PAW data and coarser k-meshes, the spin–orbit part in its multicollinear form, which we trust less, differed from the projected form's by a median of 21%, and had the other sign for 6."}, "notes": ["In the calculated order, spins are opposed in all of the Mn–Mn pairs at 3.00 Å and in none at 4.24 Å. The real crystal's pattern can be another.", "The anisotropy is for 0 K, and includes the dipolar energy. We haven't tested the orbital moments against measurements.", "The remaining notes are on the crystal's structure and ground state.", "r²SCAN can choose the wrong magnetic order, or give one to a crystal that really has none."], "caution": "Some of these results are doubtful; see the notes after them.", "structure": {"cell": {"a": 4.239, "c": 19.89}, "sites": [["Ba", "4e", 0, 0, 0.1715], ["Mn", "4c", 0, 0.5, 0], ["O", "2a", 0, 0, 0], ["Se", "4e", 0, 0, 0.4073], ["F", "4d", 0, 0.5, 0.25]], "relaxed_in": "r²SCAN", "starting_structure": "a calculated one from the Materials Project"}, "values": {"anisotropy_constant_MJ_per_m3": 0.095, "anisotropy_energy_meV_per_magnetic_atom": 0.053, "easy_axis": "c", "direction_is_clear_of_the_known_error": false, "orbital_moments_μB": {"spins along c": {"Mn": 0.004}, "spins along a": {"Mn": 0.008}}}, "ground_state": {"method": "r²SCAN", "program": "dft", "energy_above_hull_meV_per_atom": 0, "magnetic_order": "antiferromagnetic"}, "notes_on_the_results": {"notes": ["Spin–orbit coupling is added to the collinear state by second variation. In r²SCAN the spin moments within atomic spheres are Mn ±4.03 μB. Without spin–orbit coupling, and on a rough k-mesh, the gap is about 1.5 eV.", "The easy axis comes out as c. Spins at right angles to it, along a, cost 0.053 meV per magnetic atom more, so K = 0.095 MJ/m³, to within about 0.001 from the k-points and their smearing. In our tests on insulators semilocal functionals have missed by as much as this K, so which direction is easiest is in some doubt.", "In meV per magnetic atom, the energy along a less that along c is made of −0.025 from spin–orbit coupling in second variation and +0.078 from the dipolar fields between the atoms (without a sample's shape). Half the change in each element's spin–orbit energy is Ba −0.003, Mn −0.010, O +0.006, Se −0.018, F +0.000. That splits what two elements cause together equally between them, and would add up to the first part if second order were exact.", "Orbital moments are means over a site's atoms, projected on orthogonalised (Löwdin) atomic orbitals, in second variation, and positive where parallel to the atom's spin.", "The dipolar part is summed over the spin density of the run without spin–orbit coupling. It leaves out each atom's field on itself, taking an atom to be all the points that lie nearest to it. With touching spheres as the atoms, it would be +0.092 meV per magnetic atom, in place of +0.078.", "In its projected form, r²SCAN sees the spin density only along the direction that is being tested, so a tilt of the spins away from that direction has no exchange field. Symmetry lets the spins cant when they lie along some of these directions. The projected form leaves out the energy of that canting, which can exceed the whole anisotropy, and reverse its sign. Second variation in the multicollinear form, which includes canting but can also give an ion a false anisotropy, above all one of spin ½, would make the whole energy along a less that along c +0.044 meV per magnetic atom, in place of +0.053.", "The finest k-mesh has 288 points, with a smearing of 0.05 eV. The directions are compared by their free energies at that smearing. The PAW data and the cutoff, of 627 eV, are the defaults of the DFT code.", "The remaining notes are on the crystal's structure and ground state.", "Without a U, the gap in r²SCAN of a compound with moments on an open d shell can be several times too narrow."]}, "run_times": {"this_property": ["r²SCAN single point (18 atoms, 36 k-points, spin-polarised): 30 s on 4 vCPUs (Intel Xeon).", "NumPy and SciPy, dipolar sum over the spin density: 19 s on 4 vCPUs (Intel Xeon).", "r²SCAN single point with force-theorem magnetic anisotropy, continued from the converged state, 3 runs (18 atoms, 36 k-points, spin-polarised): from 3.0 min to 7.7 min (288-point k-mesh for the non-self-consistent bands) on 4 vCPUs (Intel Xeon), summing to 17 min.", "Together these used 70 vCPU-minutes."]}}